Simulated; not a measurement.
{"material": "amorphous B₀.₇Al₀.₃O₁.₅ on GaN", "family": "amorphous insulators on GaN and silicon carbide", "design": {"channel": "GaN", "host": "B", "guest": "Al", "share": 0.3, "nitrogen": 0}, "what": "one periodic stack of amorphous B₀.₇Al₀.₃O₁.₅ and GaN(0001), with two interfaces", "formula": "Al16Ga120B38H18N120O90", "method": "Quenched from the melt with the learned potential PET-MAD, and partly relaxed in r²SCAN with the channel's inner planes held. The barriers use this stack's line-up, HSE06 edges for the channel, and dielectric-dependent PBE0 edges for the vibrating glass. The channel is two mirrored halves, whose backs are capped with hydrogen and face each other across a gap.", "check_against_measurements": {"summary": "Barriers for holes were compared with 18 photoemission values from three groups, mostly of simple oxides on GaN. A change of insulator within one group's values was 0.63 eV off, against 1.03 eV for predicting no change, but among the metal oxides alone it was hardly better than predicting no change. Barriers for electrons failed the same check (1.6 eV off, no better than no change), and oxynitrides, the interface's own dipole and the other properties are unchecked.", "properties": {"barrier for holes": {"bar": "missed, with an error in a change of 0.63 eV, where 0.5 was allowed and predicting no change gives 1.03", "least_change_taken_as_resolved": "0.65 eV"}}, "failed": {"barrier for electrons": "an error in a change of 1.63 eV, against a bar of 0.50 and 1.60 for predicting no change"}}, "known_limit": "Against 12 measured cases on GaN and SiC, ten of this method's conduction edges were within about 0.8 eV, as often high as low. MgO's was about 3 eV too low, and that of an oxide of Al and Ti 1.5 eV too high. So a change in the barrier for electrons between insulators was no better than predicting none.", "caveats": ["By our own rule, a cell is partly crystallised if its cations' strongest Bragg peak is over half a perfect crystal's. Glassy ones have 0.15 to 0.4 of it, and some lie between.", "The hybrid's gaps of these glasses can miss those of real films by about 2 eV either way. Silica's is 9.9 eV against a measured 8.9 (Afanas'ev and Stesmans, 2000), and MgO's barriers on GaN are 2.3 eV for holes and 0.1 for electrons, against a measured 1.2 and 2.8 (Supardan and colleagues, 2019)."], "quench_ps": 13.8, "partly_crystallised": false, "strongest_bragg_peak_of_the_cations": 0.177, "barriers_ev": {"electrons": 4.807, "holes": 1.279}, "r2scan_gap_at_one_k_point_ev": 1.083, "largest_force_left_ev_angstrom": 0.106, "structure_from_learned_potential": {"lattice_angstrom": [[9.567, 5.524, 0.0], [-9.567, 5.524, 0.0], [0.0, 0.0, 46.983]], "sites_fractional": [["Ga", 0.9854, 0.4852, 0.5972], ["Ga", 0.1595, 0.8249, 0.5956], ["Ga", 0.9988, 0.0013, 0.5975], ["Ga", 0.1589, 0.3288, 0.5962], ["Ga", 0.3302, 0.6634, 0.5931], ["Ga", 0.3388, 0.1698, 0.6002], ["Ga", 0.4962, 0.5065, 0.6008], ["Ga", 0.6631, 0.8313, 0.598], ["Ga", 0.4912, 0.9953, 0.5886], ["Ga", 0.6739, 0.3387, 0.5975], ["Ga", 0.8262, 0.6588, 0.5983], ["Ga", 0.8181, 0.165, 0.5976], ["N", 0.1598, 0.6603, 0.5826], ["N", 0.3241, 0.9956, 0.5834], ["N", 0.1695, 0.1654, 0.5847], ["N", 0.3265, 0.4937, 0.583], ["N", 0.5, 0.8327, 0.5819], ["N", 0.5042, 0.3412, 0.5862], ["N", 0.6633, 0.6669, 0.5845], ["N", 0.8296, 0.9972, 0.5839], ["N", 0.6551, 0.1619, 0.5818], ["N", 0.8344, 0.5037, 0.5813], ["N", 0.9946, 0.8312, 0.5854], ["N", 0.9899, 0.3229, 0.5828], ["Ga", 0.1648, 0.6652, 0.5415], ["Ga", 0.3303, 0.0001, 0.541], ["Ga", 0.1674, 0.1665, 0.5426], ["Ga", 0.3329, 0.498, 0.5417], ["Ga", 0.5012, 0.8323, 0.5403], ["Ga", 0.5013, 0.3355, 0.5435], ["Ga", 0.6661, 0.6661, 0.5427], ["Ga", 0.8328, 0.9995, 0.5424], ["Ga", 0.6678, 0.1683, 0.5406], ["Ga", 0.8341, 0.5009, 0.5412], ["Ga", 0.9979, 0.8324, 0.5425], ["Ga", 0.9988, 0.3324, 0.5418], ["N", 0.0, 0.5, 0.5283], ["N", 0.1667, 0.8333, 0.5283], ["N", 0.0, 0.0, 0.5283], ["N", 0.1667, 0.3333, 0.5283], ["N", 0.3333, 0.6667, 0.5283], ["N", 0.3333, 0.1667, 0.5283], ["N", 0.5, 0.5, 0.5283], ["N", 0.6667, 0.8333, 0.5283], ["N", 0.5, 0.0, 0.5283], ["N", 0.6667, 0.3333, 0.5283], ["N", 0.8333, 0.6667, 0.5283], ["N", 0.8333, 0.1667, 0.5283], ["Ga", 0.0, 0.5, 0.4866], ["Ga", 0.1667, 0.8333, 0.4866], ["Ga", 0.0, 0.0, 0.4866], ["Ga", 0.1667, 0.3333, 0.4866], ["Ga", 0.3333, 0.6667, 0.4866], ["Ga", 0.3333, 0.1667, 0.4866], ["Ga", 0.5, 0.5, 0.4866], ["Ga", 0.6667, 0.8333, 0.4866], ["Ga", 0.5, 0.0, 0.4866], ["Ga", 0.6667, 0.3333, 0.4866], ["Ga", 0.8333, 0.6667, 0.4866], ["Ga", 0.8333, 0.1667, 0.4866], ["N", 0.1667, 0.6667, 0.473], ["N", 0.3333, 1.0, 0.473], ["N", 0.1667, 0.1667, 0.473], ["N", 0.3333, 0.5, 0.473], ["N", 0.5, 0.8333, 0.473], ["N", 0.5, 0.3333, 0.473], ["N", 0.6667, 0.6667, 0.473], ["N", 0.8333, 1.0, 0.473], ["N", 0.6667, 0.1667, 0.473], ["N", 0.8333, 0.5, 0.473], ["N", 0.0, 0.8333, 0.473], ["N", 1.0, 0.3333, 0.473], ["Ga", 0.1667, 0.6667, 0.4313], ["Ga", 0.3333, 1.0, 0.4313], ["Ga", 0.1667, 0.1667, 0.4313], ["Ga", 0.3333, 0.5, 0.4313], ["Ga", 0.5, 0.8333, 0.4313], ["Ga", 0.5, 0.3333, 0.4313], ["Ga", 0.6667, 0.6667, 0.4313], ["Ga", 0.8333, 1.0, 0.4313], ["Ga", 0.6667, 0.1667, 0.4313], ["Ga", 0.8333, 0.5, 0.4313], ["Ga", 0.0, 0.8333, 0.4313], ["Ga", 1.0, 0.3333, 0.4313], ["N", 0.0, 0.5, 0.4177], ["N", 0.1667, 0.8333, 0.4177], ["N", 0.0, 0.0, 0.4177], ["N", 0.1667, 0.3333, 0.4177], ["N", 0.3333, 0.6667, 0.4177], ["N", 0.3333, 0.1667, 0.4177], ["N", 0.5, 0.5, 0.4177], ["N", 0.6667, 0.8333, 0.4177], ["N", 0.5, 0.0, 0.4177], ["N", 0.6667, 0.3333, 0.4177], ["N", 0.8333, 0.6667, 0.4177], ["N", 0.8333, 0.1667, 0.4177], ["Ga", 0.0, 0.5, 0.3761], ["Ga", 0.1667, 0.8333, 0.3761], ["Ga", 0.0, 0.0, 0.3761], ["Ga", 0.1667, 0.3333, 0.3761], ["Ga", 0.3333, 0.6667, 0.3761], ["Ga", 0.3333, 0.1667, 0.3761], ["Ga", 0.5, 0.5, 0.3761], ["Ga", 0.6667, 0.8333, 0.3761], ["Ga", 0.5, 0.0, 0.3761], ["Ga", 0.6667, 0.3333, 0.3761], ["Ga", 0.8333, 0.6667, 0.3761], ["Ga", 0.8333, 0.1667, 0.3761], ["N", 0.1667, 0.6667, 0.3624], ["N", 0.3333, 1.0, 0.3624], ["N", 0.1667, 0.1667, 0.3624], ["N", 0.3333, 0.5, 0.3624], ["N", 0.5, 0.8333, 0.3624], ["N", 0.5, 0.3333, 0.3624], ["N", 0.6667, 0.6667, 0.3624], ["N", 0.8333, 1.0, 0.3624], ["N", 0.6667, 0.1667, 0.3624], ["N", 0.8333, 0.5, 0.3624], ["N", 0.0, 0.8333, 0.3624], ["N", 1.0, 0.3333, 0.3624], ["H", 0.3333, 1.0, 0.3407], ["H", 0.1667, 0.1667, 0.3407], ["H", 0.3333, 0.5, 0.3407], ["H", 0.5, 0.8333, 0.3407], ["H", 0.6667, 0.6667, 0.3407], ["H", 0.6667, 0.1667, 0.3407], ["H", 0.8333, 0.5, 0.3407], ["H", 0.0, 0.8333, 0.3407], ["H", 1.0, 0.3333, 0.3407], ["Ga", 0.9998, 0.507, 0.9977], ["Ga", 0.1684, 0.8363, 0.0], ["Ga", 0.9986, 0.999, 0.9977], ["Ga", 0.1708, 0.3399, 0.9994], ["Ga", 0.3388, 0.6711, 0.9995], ["Ga", 0.3334, 0.1638, 0.0044], ["Ga", 0.501, 0.5, 0.0038], ["Ga", 0.6701, 0.83, 0.9997], ["Ga", 0.5076, 0.0039, 0.0002], ["Ga", 0.666, 0.3392, 0.0015], ["Ga", 0.8351, 0.6674, 0.0014], ["Ga", 0.8343, 0.1683, 0.0037], ["N", 0.1703, 0.6702, 0.0128], ["N", 0.3398, 0.0015, 0.0138], ["N", 0.1671, 0.1687, 0.0117], ["N", 0.3331, 0.5001, 0.0145], ["N", 0.5071, 0.8383, 0.0134], ["N", 0.4955, 0.3303, 0.0157], ["N", 0.6672, 0.6643, 0.0152], ["N", 0.8357, 0.001, 0.0138], ["N", 0.6686, 0.173, 0.0145], ["N", 0.8334, 0.5014, 0.0147], ["N", 0.001, 0.8369, 0.0136], ["N", 0.0037, 0.3385, 0.0121], ["Ga", 0.1671, 0.6669, 0.0545], ["Ga", 0.3344, 0.9991, 0.0558], ["Ga", 0.1655, 0.1669, 0.0551], ["Ga", 0.3328, 0.5002, 0.0557], ["Ga", 0.5012, 0.8337, 0.0549], ["Ga", 0.5001, 0.3333, 0.0568], ["Ga", 0.6674, 0.667, 0.0561], ["Ga", 0.8335, 0.999, 0.0553], ["Ga", 0.6661, 0.1673, 0.0558], ["Ga", 0.8339, 0.5004, 0.0556], ["Ga", 0.0002, 0.8341, 0.0551], ["Ga", 0.0012, 0.3354, 0.0549], ["N", 0.0, 0.5, 0.0689], ["N", 0.1667, 0.8333, 0.0689], ["N", 0.0, 0.0, 0.0689], ["N", 0.1667, 0.3333, 0.0689], ["N", 0.3333, 0.6667, 0.0689], ["N", 0.3333, 0.1667, 0.0689], ["N", 0.5, 0.5, 0.0689], ["N", 0.6667, 0.8333, 0.0689], ["N", 0.5, 0.0, 0.0689], ["N", 0.6667, 0.3333, 0.0689], ["N", 0.8333, 0.6667, 0.0689], ["N", 0.8333, 0.1667, 0.0689], ["Ga", 0.0, 0.5, 0.1106], ["Ga", 0.1667, 0.8333, 0.1106], ["Ga", 0.0, 0.0, 0.1106], ["Ga", 0.1667, 0.3333, 0.1106], ["Ga", 0.3333, 0.6667, 0.1106], ["Ga", 0.3333, 0.1667, 0.1106], ["Ga", 0.5, 0.5, 0.1106], ["Ga", 0.6667, 0.8333, 0.1106], ["Ga", 0.5, 0.0, 0.1106], ["Ga", 0.6667, 0.3333, 0.1106], ["Ga", 0.8333, 0.6667, 0.1106], ["Ga", 0.8333, 0.1667, 0.1106], ["N", 0.1667, 0.6667, 0.1242], ["N", 0.3333, 1.0, 0.1242], ["N", 0.1667, 0.1667, 0.1242], ["N", 0.3333, 0.5, 0.1242], ["N", 0.5, 0.8333, 0.1242], ["N", 0.5, 0.3333, 0.1242], ["N", 0.6667, 0.6667, 0.1242], ["N", 0.8333, 1.0, 0.1242], ["N", 0.6667, 0.1667, 0.1242], ["N", 0.8333, 0.5, 0.1242], ["N", 0.0, 0.8333, 0.1242], ["N", 1.0, 0.3333, 0.1242], ["Ga", 0.1667, 0.6667, 0.1658], ["Ga", 0.3333, 1.0, 0.1658], ["Ga", 0.1667, 0.1667, 0.1658], ["Ga", 0.3333, 0.5, 0.1658], ["Ga", 0.5, 0.8333, 0.1658], ["Ga", 0.5, 0.3333, 0.1658], ["Ga", 0.6667, 0.6667, 0.1658], ["Ga", 0.8333, 1.0, 0.1658], ["Ga", 0.6667, 0.1667, 0.1658], ["Ga", 0.8333, 0.5, 0.1658], ["Ga", 0.0, 0.8333, 0.1658], ["Ga", 1.0, 0.3333, 0.1658], ["N", 0.0, 0.5, 0.1795], ["N", 0.1667, 0.8333, 0.1795], ["N", 0.0, 0.0, 0.1795], ["N", 0.1667, 0.3333, 0.1795], ["N", 0.3333, 0.6667, 0.1795], ["N", 0.3333, 0.1667, 0.1795], ["N", 0.5, 0.5, 0.1795], ["N", 0.6667, 0.8333, 0.1795], ["N", 0.5, 0.0, 0.1795], ["N", 0.6667, 0.3333, 0.1795], ["N", 0.8333, 0.6667, 0.1795], ["N", 0.8333, 0.1667, 0.1795], ["Ga", 0.0, 0.5, 0.2211], ["Ga", 0.1667, 0.8333, 0.2211], ["Ga", 0.0, 0.0, 0.2211], ["Ga", 0.1667, 0.3333, 0.2211], ["Ga", 0.3333, 0.6667, 0.2211], ["Ga", 0.3333, 0.1667, 0.2211], ["Ga", 0.5, 0.5, 0.2211], ["Ga", 0.6667, 0.8333, 0.2211], ["Ga", 0.5, 0.0, 0.2211], ["Ga", 0.6667, 0.3333, 0.2211], ["Ga", 0.8333, 0.6667, 0.2211], ["Ga", 0.8333, 0.1667, 0.2211], ["N", 0.1667, 0.6667, 0.2347], ["N", 0.3333, 1.0, 0.2347], ["N", 0.1667, 0.1667, 0.2347], ["N", 0.3333, 0.5, 0.2347], ["N", 0.5, 0.8333, 0.2347], ["N", 0.5, 0.3333, 0.2347], ["N", 0.6667, 0.6667, 0.2347], ["N", 0.8333, 1.0, 0.2347], ["N", 0.6667, 0.1667, 0.2347], ["N", 0.8333, 0.5, 0.2347], ["N", 0.0, 0.8333, 0.2347], ["N", 1.0, 0.3333, 0.2347], ["H", 0.3333, 1.0, 0.2565], ["H", 0.1667, 0.1667, 0.2565], ["H", 0.3333, 0.5, 0.2565], ["H", 0.5, 0.8333, 0.2565], ["H", 0.6667, 0.6667, 0.2565], ["H", 0.6667, 0.1667, 0.2565], ["H", 0.8333, 0.5, 0.2565], ["H", 0.0, 0.8333, 0.2565], ["H", 1.0, 0.3333, 0.2565], ["O", 0.3881, 0.1623, 0.636], ["B", 0.9161, 0.5695, 0.7858], ["B", 0.3833, 0.1949, 0.9183], ["B", 0.8435, 0.3312, 0.8028], ["O", 0.6329, 0.2997, 0.8763], ["O", 0.3912, 0.8113, 0.8483], ["O", 0.3241, 0.1076, 0.9426], ["O", 0.3551, 0.1573, 0.8915], ["B", 0.6482, 0.136, 0.7766], ["Al", 0.6925, 0.9585, 0.6598], ["O", 0.7937, 0.0896, 0.6345], ["O", 0.7214, 0.1597, 0.9231], ["O", 0.2631, 0.8994, 0.9172], ["O", 0.7387, 0.94, 0.7363], ["B", 0.1545, 0.7918, 0.9022], ["Al", 0.3438, 0.1412, 0.6716], ["O", 0.0889, 0.1082, 0.8022], ["O", 0.873, 0.5085, 0.6748], ["O", 0.4182, 0.5538, 0.9111], ["O", 0.8531, 0.0077, 0.6786], ["O", 0.4332, 0.0673, 0.6883], ["O", 0.1756, 0.8886, 0.9638], ["O", 0.8798, 0.0291, 0.7762], ["O", 0.9623, 0.3071, 0.6673], ["B", 0.1573, 0.5598, 0.7321], ["O", 0.0261, 0.6925, 0.7789], ["B", 0.7536, 0.7312, 0.9489], ["O", 0.4783, 0.333, 0.9255], ["O", 0.5359, 0.0268, 0.9607], ["Al", 0.9128, 0.5975, 0.9368], ["O", 0.0266, 0.5153, 0.7239], ["O", 0.6803, 0.0396, 0.8491], ["Al", 0.961, 0.1524, 0.6521], ["O", 0.6899, 0.5158, 0.8214], ["B", 0.3096, 0.5457, 0.6904], ["O", 0.5459, 0.4645, 0.7801], ["Al", 0.5669, 0.8604, 0.8498], ["O", 0.7839, 0.5346, 0.776], ["O", 0.9759, 0.9145, 0.7083], ["O", 0.7905, 0.4612, 0.9142], ["O", 0.1215, 0.1939, 0.9231], ["B", 0.4147, 0.6485, 0.8934], ["O", 0.5587, 0.9507, 0.682], ["O", 0.967, 0.9563, 0.9118], ["O", 0.8268, 0.2611, 0.8277], ["O", 0.8955, 0.7447, 0.6749], ["B", 0.4729, 0.6732, 0.6461], ["B", 0.6714, 0.5025, 0.7927], ["O", 0.667, 0.5276, 0.6783], ["O", 0.0034, 0.0206, 0.6378], ["O", 0.7946, 0.152, 0.9642], ["B", 0.6589, 0.0994, 0.9492], ["O", 0.6146, 0.8057, 0.6388], ["O", 0.9017, 0.8321, 0.8273], ["O", 0.5445, 0.752, 0.8827], ["O", 0.4249, 0.8735, 0.7333], ["Al", 0.8197, 0.3379, 0.6607], ["B", 0.2941, 0.7485, 0.8686], ["Al", 0.4568, 0.2295, 0.8606], ["O", 0.3372, 0.2535, 0.7876], ["O", 0.6797, 0.1954, 0.6766], ["O", 0.3641, 0.7027, 0.6318], ["O", 0.1129, 0.3025, 0.6353], ["B", 0.2004, 0.8535, 0.6614], ["B", 0.4056, 0.3964, 0.7834], ["O", 0.3791, 0.6636, 0.9632], ["B", 0.0328, 0.8756, 0.8398], ["B", 0.954, 0.0778, 0.8013], ["Al", 0.8897, 0.0115, 0.7164], ["Al", 0.1624, 0.8394, 0.7929], ["Al", 0.4027, 0.8003, 0.6987], ["O", 0.1754, 0.9559, 0.6694], ["O", 0.428, 0.1258, 0.8319], ["O", 0.2552, 0.7872, 0.6775], ["Al", 0.2059, 0.6522, 0.6496], ["O", 0.8178, 0.8602, 0.8724], ["O", 0.127, 0.8544, 0.8276], ["O", 0.6672, 0.7981, 0.8319], ["O", 0.1986, 0.3774, 0.9573], ["O", 0.2753, 0.6206, 0.7125], ["O", 0.9022, 0.6786, 0.7237], ["Al", 0.8719, 0.5127, 0.7145], ["O", 0.9827, 0.2951, 0.9311], ["O", 0.0252, 0.7187, 0.9131], ["O", 0.1594, 0.7851, 0.6354], ["O", 0.3213, 0.8408, 0.7823], ["O", 0.7247, 0.6924, 0.922], ["O", 0.4745, 0.3869, 0.8475], ["Al", 0.3745, 0.5257, 0.9463], ["B", 0.9186, 0.7702, 0.7048], ["B", 0.7096, 0.3863, 0.8947], ["O", 0.7725, 0.2608, 0.7787], ["O", 0.0021, 0.0336, 0.9599], ["O", 0.0585, 0.9393, 0.8667], ["B", 0.0874, 0.4011, 0.6515], ["O", 0.832, 0.6738, 0.9616], ["O", 0.6521, 0.0123, 0.7749], ["B", 0.0881, 0.2124, 0.7456], ["O", 0.0679, 0.5016, 0.6332], ["B", 0.3434, 0.3351, 0.6927], ["O", 0.3362, 0.4464, 0.7022], ["O", 0.201, 0.5052, 0.6687], ["B", 0.755, 0.9929, 0.7631], ["O", 0.9309, 0.4723, 0.8018], ["O", 0.0065, 0.1831, 0.7224], ["O", 0.9745, 0.5236, 0.9611], ["O", 0.4884, 0.4708, 0.9638], ["O", 0.3393, 0.4722, 0.7802], ["O", 0.4667, 0.5515, 0.6367], ["O", 0.4658, 0.327, 0.6955], ["O", 0.4389, 0.6759, 0.6777], ["O", 0.6901, 0.3974, 0.7168], ["B", 0.1831, 0.1196, 0.78], ["B", 0.2177, 0.4491, 0.768], ["B", 0.9552, 0.9246, 0.8836], ["O", 0.6744, 0.5791, 0.8676], ["B", 0.6069, 0.4926, 0.8452], ["O", 0.8913, 0.0872, 0.8257], ["Al", 0.9998, 0.9315, 0.6691], ["O", 0.7927, 0.3303, 0.6242], ["O", 0.6236, 0.3509, 0.9643], ["O", 0.2967, 0.6468, 0.8865], ["B", 0.5347, 0.3825, 0.9513], ["B", 0.5578, 0.0823, 0.6829], ["O", 0.7914, 0.5935, 0.6343], ["O", 0.2052, 0.5606, 0.7591], ["B", 0.6132, 0.4217, 0.6979], ["O", 0.2386, 0.2151, 0.6813], ["Al", 0.4019, 0.1349, 0.797], ["B", 0.8486, 0.2151, 0.937], ["B", 0.0317, 0.0561, 0.9319], ["B", 0.2542, 0.9609, 0.9413], ["B", 0.7938, 0.8311, 0.8409], ["Al", 0.6709, 0.7, 0.8888], ["O", 0.7108, 0.8092, 0.9632], ["O", 0.1491, 0.1348, 0.7519], ["O", 0.1065, 0.3205, 0.763], ["O", 0.1879, 0.7708, 0.8753], ["B", 0.7933, 0.1256, 0.8338], ["O", 0.5251, 0.1307, 0.7753], ["B", 0.7973, 0.5851, 0.6637], ["B", 0.3825, 0.8636, 0.7587], ["B", 0.102, 0.2889, 0.9373], ["O", 0.23, 0.0166, 0.7821]]}, "structure_after_r2scan": {"lattice_angstrom": [[9.567, 5.524, 0.0], [-9.567, 5.524, 0.0], [0.0, 0.0, 46.983]], "sites_fractional": [["Ga", 0.9829, 0.4867, 0.599], ["Ga", 0.162, 0.8278, 0.5961], ["Ga", 0.0024, 0.004, 0.5979], ["Ga", 0.1623, 0.333, 0.5966], ["Ga", 0.331, 0.6664, 0.5939], ["Ga", 0.3421, 0.1731, 0.5998], ["Ga", 0.4976, 0.5101, 0.601], ["Ga", 0.6654, 0.8337, 0.5983], ["Ga", 0.494, 0.9976, 0.5898], ["Ga", 0.6761, 0.34, 0.5979], ["Ga", 0.8314, 0.6635, 0.5976], ["Ga", 0.8232, 0.1641, 0.597], ["N", 0.161, 0.6629, 0.5829], ["N", 0.3274, 0.9986, 0.5834], ["N", 0.1719, 0.169, 0.5848], ["N", 0.3288, 0.4976, 0.5832], ["N", 0.5024, 0.8349, 0.582], ["N", 0.5072, 0.3449, 0.586], ["N", 0.6665, 0.6696, 0.5847], ["N", 0.8325, 0.9978, 0.5839], ["N", 0.6595, 0.1645, 0.5826], ["N", 0.8345, 0.5051, 0.5811], ["N", 0.9992, 0.8361, 0.5847], ["N", 0.9923, 0.3265, 0.5832], ["Ga", 0.1646, 0.6653, 0.542], ["Ga", 0.3306, 0.0001, 0.5414], ["Ga", 0.1676, 0.167, 0.5428], ["Ga", 0.3331, 0.4986, 0.542], ["Ga", 0.5012, 0.8326, 0.5406], ["Ga", 0.502, 0.3364, 0.5436], ["Ga", 0.6666, 0.6664, 0.5429], ["Ga", 0.8332, 0.9992, 0.5424], ["Ga", 0.6678, 0.1684, 0.541], ["Ga", 0.8344, 0.5011, 0.5413], ["Ga", 0.999, 0.8334, 0.5426], ["Ga", 0.9992, 0.3333, 0.5422], ["N", 0.0, 0.5, 0.5283], ["N", 0.1667, 0.8333, 0.5283], ["N", 0.0, 0.0, 0.5283], ["N", 0.1667, 0.3333, 0.5283], ["N", 0.3333, 0.6667, 0.5283], ["N", 0.3333, 0.1667, 0.5283], ["N", 0.5, 0.5, 0.5283], ["N", 0.6667, 0.8333, 0.5283], ["N", 0.5, 0.0, 0.5283], ["N", 0.6667, 0.3333, 0.5283], ["N", 0.8333, 0.6667, 0.5283], ["N", 0.8333, 0.1667, 0.5283], ["Ga", 0.0, 0.5, 0.4866], ["Ga", 0.1667, 0.8333, 0.4866], ["Ga", 0.0, 0.0, 0.4866], ["Ga", 0.1667, 0.3333, 0.4866], ["Ga", 0.3333, 0.6667, 0.4866], ["Ga", 0.3333, 0.1667, 0.4866], ["Ga", 0.5, 0.5, 0.4866], ["Ga", 0.6667, 0.8333, 0.4866], ["Ga", 0.5, 0.0, 0.4866], ["Ga", 0.6667, 0.3333, 0.4866], ["Ga", 0.8333, 0.6667, 0.4866], ["Ga", 0.8333, 0.1667, 0.4866], ["N", 0.1667, 0.6667, 0.473], ["N", 0.3333, 1.0, 0.473], ["N", 0.1667, 0.1667, 0.473], ["N", 0.3333, 0.5, 0.473], ["N", 0.5, 0.8333, 0.473], ["N", 0.5, 0.3333, 0.473], ["N", 0.6667, 0.6667, 0.473], ["N", 0.8333, 1.0, 0.473], ["N", 0.6667, 0.1667, 0.473], ["N", 0.8333, 0.5, 0.473], ["N", 0.0, 0.8333, 0.473], ["N", 1.0, 0.3333, 0.473], ["Ga", 0.1667, 0.6667, 0.4313], ["Ga", 0.3333, 1.0, 0.4313], ["Ga", 0.1667, 0.1667, 0.4313], ["Ga", 0.3333, 0.5, 0.4313], ["Ga", 0.5, 0.8333, 0.4313], ["Ga", 0.5, 0.3333, 0.4313], ["Ga", 0.6667, 0.6667, 0.4313], ["Ga", 0.8333, 1.0, 0.4313], ["Ga", 0.6667, 0.1667, 0.4313], ["Ga", 0.8333, 0.5, 0.4313], ["Ga", 0.0, 0.8333, 0.4313], ["Ga", 1.0, 0.3333, 0.4313], ["N", 0.0, 0.5, 0.4177], ["N", 0.1667, 0.8333, 0.4177], ["N", 0.0, 0.0, 0.4177], ["N", 0.1667, 0.3333, 0.4177], ["N", 0.3333, 0.6667, 0.4177], ["N", 0.3333, 0.1667, 0.4177], ["N", 0.5, 0.5, 0.4177], ["N", 0.6667, 0.8333, 0.4177], ["N", 0.5, 0.0, 0.4177], ["N", 0.6667, 0.3333, 0.4177], ["N", 0.8333, 0.6667, 0.4177], ["N", 0.8333, 0.1667, 0.4177], ["Ga", 0.0, 0.5, 0.3761], ["Ga", 0.1667, 0.8333, 0.3761], ["Ga", 0.0, 0.0, 0.3761], ["Ga", 0.1667, 0.3333, 0.3761], ["Ga", 0.3333, 0.6667, 0.3761], ["Ga", 0.3333, 0.1667, 0.3761], ["Ga", 0.5, 0.5, 0.3761], ["Ga", 0.6667, 0.8333, 0.3761], ["Ga", 0.5, 0.0, 0.3761], ["Ga", 0.6667, 0.3333, 0.3761], ["Ga", 0.8333, 0.6667, 0.3761], ["Ga", 0.8333, 0.1667, 0.3761], ["N", 0.1667, 0.6667, 0.3624], ["N", 0.3333, 1.0, 0.3624], ["N", 0.1667, 0.1667, 0.3624], ["N", 0.3333, 0.5, 0.3624], ["N", 0.5, 0.8333, 0.3624], ["N", 0.5, 0.3333, 0.3624], ["N", 0.6667, 0.6667, 0.3624], ["N", 0.8333, 1.0, 0.3624], ["N", 0.6667, 0.1667, 0.3624], ["N", 0.8333, 0.5, 0.3624], ["N", 0.0, 0.8333, 0.3624], ["N", 1.0, 0.3333, 0.3624], ["H", 0.3333, 1.0, 0.3407], ["H", 0.1667, 0.1667, 0.3407], ["H", 0.3333, 0.5, 0.3407], ["H", 0.5, 0.8333, 0.3407], ["H", 0.6667, 0.6667, 0.3407], ["H", 0.6667, 0.1667, 0.3407], ["H", 0.8333, 0.5, 0.3407], ["H", 0.0, 0.8333, 0.3407], ["H", 1.0, 0.3333, 0.3407], ["Ga", 0.9988, 0.5036, 0.9973], ["Ga", 0.1689, 0.8332, 0.999], ["Ga", 0.9965, 0.9965, 0.9978], ["Ga", 0.1694, 0.3355, 0.999], ["Ga", 0.3389, 0.667, 0.9986], ["Ga", 0.3333, 0.1634, 0.005], ["Ga", 0.4999, 0.4965, 0.003], ["Ga", 0.6703, 0.8286, 0.9997], ["Ga", 0.5073, 0.0017, 0.9994], ["Ga", 0.6655, 0.3361, 0.0011], ["Ga", 0.8351, 0.6656, 0.0006], ["Ga", 0.8341, 0.167, 0.0033], ["N", 0.1702, 0.6665, 0.0124], ["N", 0.3387, 0.9994, 0.0132], ["N", 0.1662, 0.1663, 0.0125], ["N", 0.3322, 0.496, 0.0144], ["N", 0.5061, 0.8356, 0.0131], ["N", 0.4967, 0.3294, 0.016], ["N", 0.6665, 0.6614, 0.0147], ["N", 0.8353, 0.0003, 0.014], ["N", 0.668, 0.1704, 0.0144], ["N", 0.8328, 0.4998, 0.0143], ["N", 0.0022, 0.8349, 0.013], ["N", 0.0037, 0.3364, 0.0121], ["Ga", 0.1671, 0.6661, 0.0541], ["Ga", 0.3342, 0.9985, 0.0554], ["Ga", 0.1653, 0.1669, 0.0551], ["Ga", 0.3327, 0.4997, 0.0554], ["Ga", 0.5009, 0.8333, 0.0546], ["Ga", 0.5004, 0.3336, 0.0567], ["Ga", 0.6672, 0.6664, 0.0557], ["Ga", 0.8336, 0.9992, 0.0552], ["Ga", 0.666, 0.1671, 0.0556], ["Ga", 0.8337, 0.5003, 0.0552], ["Ga", 0.0003, 0.8338, 0.0547], ["Ga", 0.0013, 0.3352, 0.0546], ["N", 0.0, 0.5, 0.0689], ["N", 0.1667, 0.8333, 0.0689], ["N", 0.0, 0.0, 0.0689], ["N", 0.1667, 0.3333, 0.0689], ["N", 0.3333, 0.6667, 0.0689], ["N", 0.3333, 0.1667, 0.0689], ["N", 0.5, 0.5, 0.0689], ["N", 0.6667, 0.8333, 0.0689], ["N", 0.5, 0.0, 0.0689], ["N", 0.6667, 0.3333, 0.0689], ["N", 0.8333, 0.6667, 0.0689], ["N", 0.8333, 0.1667, 0.0689], ["Ga", 0.0, 0.5, 0.1106], ["Ga", 0.1667, 0.8333, 0.1106], ["Ga", 0.0, 0.0, 0.1106], ["Ga", 0.1667, 0.3333, 0.1106], ["Ga", 0.3333, 0.6667, 0.1106], ["Ga", 0.3333, 0.1667, 0.1106], ["Ga", 0.5, 0.5, 0.1106], ["Ga", 0.6667, 0.8333, 0.1106], ["Ga", 0.5, 0.0, 0.1106], ["Ga", 0.6667, 0.3333, 0.1106], ["Ga", 0.8333, 0.6667, 0.1106], ["Ga", 0.8333, 0.1667, 0.1106], ["N", 0.1667, 0.6667, 0.1242], ["N", 0.3333, 1.0, 0.1242], ["N", 0.1667, 0.1667, 0.1242], ["N", 0.3333, 0.5, 0.1242], ["N", 0.5, 0.8333, 0.1242], ["N", 0.5, 0.3333, 0.1242], ["N", 0.6667, 0.6667, 0.1242], ["N", 0.8333, 1.0, 0.1242], ["N", 0.6667, 0.1667, 0.1242], ["N", 0.8333, 0.5, 0.1242], ["N", 0.0, 0.8333, 0.1242], ["N", 1.0, 0.3333, 0.1242], ["Ga", 0.1667, 0.6667, 0.1658], ["Ga", 0.3333, 1.0, 0.1658], ["Ga", 0.1667, 0.1667, 0.1658], ["Ga", 0.3333, 0.5, 0.1658], ["Ga", 0.5, 0.8333, 0.1658], ["Ga", 0.5, 0.3333, 0.1658], ["Ga", 0.6667, 0.6667, 0.1658], ["Ga", 0.8333, 1.0, 0.1658], ["Ga", 0.6667, 0.1667, 0.1658], ["Ga", 0.8333, 0.5, 0.1658], ["Ga", 0.0, 0.8333, 0.1658], ["Ga", 1.0, 0.3333, 0.1658], ["N", 0.0, 0.5, 0.1795], ["N", 0.1667, 0.8333, 0.1795], ["N", 0.0, 0.0, 0.1795], ["N", 0.1667, 0.3333, 0.1795], ["N", 0.3333, 0.6667, 0.1795], ["N", 0.3333, 0.1667, 0.1795], ["N", 0.5, 0.5, 0.1795], ["N", 0.6667, 0.8333, 0.1795], ["N", 0.5, 0.0, 0.1795], ["N", 0.6667, 0.3333, 0.1795], ["N", 0.8333, 0.6667, 0.1795], ["N", 0.8333, 0.1667, 0.1795], ["Ga", 0.0, 0.5, 0.2211], ["Ga", 0.1667, 0.8333, 0.2211], ["Ga", 0.0, 0.0, 0.2211], ["Ga", 0.1667, 0.3333, 0.2211], ["Ga", 0.3333, 0.6667, 0.2211], ["Ga", 0.3333, 0.1667, 0.2211], ["Ga", 0.5, 0.5, 0.2211], ["Ga", 0.6667, 0.8333, 0.2211], ["Ga", 0.5, 0.0, 0.2211], ["Ga", 0.6667, 0.3333, 0.2211], ["Ga", 0.8333, 0.6667, 0.2211], ["Ga", 0.8333, 0.1667, 0.2211], ["N", 0.1667, 0.6667, 0.2347], ["N", 0.3333, 1.0, 0.2347], ["N", 0.1667, 0.1667, 0.2347], ["N", 0.3333, 0.5, 0.2347], ["N", 0.5, 0.8333, 0.2347], ["N", 0.5, 0.3333, 0.2347], ["N", 0.6667, 0.6667, 0.2347], ["N", 0.8333, 1.0, 0.2347], ["N", 0.6667, 0.1667, 0.2347], ["N", 0.8333, 0.5, 0.2347], ["N", 0.0, 0.8333, 0.2347], ["N", 1.0, 0.3333, 0.2347], ["H", 0.3333, 1.0, 0.2565], ["H", 0.1667, 0.1667, 0.2565], ["H", 0.3333, 0.5, 0.2565], ["H", 0.5, 0.8333, 0.2565], ["H", 0.6667, 0.6667, 0.2565], ["H", 0.6667, 0.1667, 0.2565], ["H", 0.8333, 0.5, 0.2565], ["H", 0.0, 0.8333, 0.2565], ["H", 1.0, 0.3333, 0.2565], ["O", 0.3996, 0.172, 0.6352], ["B", 0.8936, 0.5518, 0.7887], ["B", 0.3746, 0.1613, 0.9176], ["B", 0.8077, 0.3084, 0.8061], ["O", 0.6353, 0.2874, 0.8754], ["O", 0.3773, 0.7803, 0.8461], ["O", 0.31, 0.0674, 0.9406], ["O", 0.361, 0.1287, 0.8905], ["B", 0.6216, 0.1084, 0.7785], ["Al", 0.7026, 0.9697, 0.6601], ["O", 0.8035, 0.1008, 0.6345], ["O", 0.7225, 0.1541, 0.9225], ["O", 0.2546, 0.8633, 0.9137], ["O", 0.746, 0.9466, 0.7372], ["B", 0.1408, 0.7596, 0.899], ["Al", 0.3603, 0.159, 0.6711], ["O", 0.085, 0.1038, 0.8053], ["O", 0.9019, 0.5299, 0.6756], ["O", 0.4002, 0.5252, 0.9103], ["O", 0.8631, 0.0225, 0.6793], ["O", 0.4486, 0.086, 0.6879], ["O", 0.179, 0.841, 0.9612], ["O", 0.8778, 0.0132, 0.7789], ["O", 0.9741, 0.3189, 0.6675], ["B", 0.173, 0.5692, 0.7338], ["O", 0.0096, 0.6688, 0.782], ["B", 0.755, 0.7282, 0.9495], ["O", 0.4555, 0.3001, 0.9267], ["O", 0.5391, 0.0182, 0.9602], ["Al", 0.9068, 0.5822, 0.9363], ["O", 0.0423, 0.5289, 0.7256], ["O", 0.6627, 0.0137, 0.8498], ["Al", 0.9699, 0.1635, 0.6526], ["O", 0.6779, 0.5098, 0.8243], ["B", 0.3237, 0.5611, 0.6915], ["O", 0.5291, 0.4604, 0.784], ["Al", 0.5534, 0.834, 0.8499], ["O", 0.7659, 0.5288, 0.7784], ["O", 0.9884, 0.9323, 0.7092], ["O", 0.7743, 0.4488, 0.9151], ["O", 0.1218, 0.1824, 0.9212], ["B", 0.3982, 0.6187, 0.8921], ["O", 0.569, 0.9643, 0.6818], ["O", 0.9668, 0.9386, 0.9138], ["O", 0.8176, 0.2329, 0.8276], ["O", 0.9119, 0.7602, 0.6767], ["B", 0.4807, 0.6845, 0.6467], ["B", 0.6554, 0.497, 0.7957], ["O", 0.6893, 0.5372, 0.6724], ["O", 0.0098, 0.0283, 0.6382], ["O", 0.7979, 0.1507, 0.9638], ["B", 0.6617, 0.0954, 0.9487], ["O", 0.6234, 0.8172, 0.6388], ["O", 0.899, 0.818, 0.8288], ["O", 0.5292, 0.7283, 0.8829], ["O", 0.4374, 0.9036, 0.7331], ["Al", 0.8339, 0.3537, 0.662], ["B", 0.277, 0.7122, 0.8657], ["Al", 0.4588, 0.2071, 0.8597], ["O", 0.3309, 0.2398, 0.7898], ["O", 0.6959, 0.2103, 0.6777], ["O", 0.372, 0.7124, 0.6321], ["O", 0.1244, 0.312, 0.6358], ["B", 0.2153, 0.8682, 0.6618], ["B", 0.3899, 0.3841, 0.7885], ["O", 0.3894, 0.6519, 0.9634], ["B", 0.0316, 0.8631, 0.8406], ["B", 0.9477, 0.0616, 0.8045], ["Al", 0.8967, 0.0246, 0.7172], ["Al", 0.149, 0.8246, 0.7915], ["Al", 0.4134, 0.8175, 0.7012], ["O", 0.1903, 0.9715, 0.6693], ["O", 0.4416, 0.1128, 0.8297], ["O", 0.2668, 0.8007, 0.6782], ["Al", 0.2159, 0.6634, 0.6509], ["O", 0.8134, 0.8375, 0.8745], ["O", 0.1299, 0.8543, 0.827], ["O", 0.6624, 0.7764, 0.8341], ["O", 0.1956, 0.3633, 0.9569], ["O", 0.2899, 0.6351, 0.7138], ["O", 0.9219, 0.6976, 0.7255], ["Al", 0.8928, 0.5328, 0.7153], ["O", 0.9836, 0.2836, 0.9294], ["O", 0.012, 0.6964, 0.9108], ["O", 0.176, 0.7996, 0.6357], ["O", 0.2953, 0.8305, 0.7757], ["O", 0.6992, 0.68, 0.9243], ["O", 0.4613, 0.3595, 0.848], ["Al", 0.3718, 0.5094, 0.9458], ["B", 0.9349, 0.788, 0.7066], ["B", 0.7026, 0.378, 0.894], ["O", 0.7026, 0.2438, 0.7857], ["O", 0.022, 0.038, 0.9605], ["O", 0.0549, 0.9196, 0.8684], ["B", 0.1007, 0.4129, 0.6521], ["O", 0.8328, 0.6663, 0.9607], ["O", 0.66, 0.0099, 0.7777], ["B", 0.0767, 0.2189, 0.7494], ["O", 0.0833, 0.5122, 0.6331], ["B", 0.3588, 0.3518, 0.6919], ["O", 0.3514, 0.4608, 0.7024], ["O", 0.2118, 0.5169, 0.6699], ["B", 0.7595, 0.9879, 0.7647], ["O", 0.8987, 0.4473, 0.8042], ["O", 0.0031, 0.1963, 0.725], ["O", 0.9622, 0.5022, 0.9605], ["O", 0.4845, 0.4545, 0.9634], ["O", 0.3138, 0.4501, 0.7884], ["O", 0.4755, 0.5626, 0.6368], ["O", 0.4851, 0.3482, 0.6914], ["O", 0.4498, 0.6899, 0.678], ["O", 0.7076, 0.4244, 0.7148], ["B", 0.174, 0.1162, 0.7821], ["B", 0.2043, 0.4403, 0.773], ["B", 0.9518, 0.903, 0.8856], ["O", 0.6518, 0.547, 0.8719], ["B", 0.5907, 0.4712, 0.8477], ["O", 0.8779, 0.0582, 0.829], ["Al", 0.0159, 0.9459, 0.6698], ["O", 0.8011, 0.3493, 0.6255], ["O", 0.6124, 0.3274, 0.9641], ["O", 0.2792, 0.6097, 0.8832], ["B", 0.5221, 0.3581, 0.9512], ["B", 0.5723, 0.0973, 0.6833], ["O", 0.8562, 0.6337, 0.6339], ["O", 0.2195, 0.5564, 0.7598], ["B", 0.633, 0.4415, 0.6941], ["O", 0.2523, 0.2287, 0.6817], ["Al", 0.3811, 0.1099, 0.7969], ["B", 0.8504, 0.2098, 0.9362], ["B", 0.0384, 0.0473, 0.9319], ["B", 0.2477, 0.9219, 0.9385], ["B", 0.7907, 0.814, 0.8429], ["Al", 0.6597, 0.6824, 0.8899], ["O", 0.7377, 0.8219, 0.9649], ["O", 0.142, 0.1445, 0.7547], ["O", 0.0833, 0.3172, 0.7684], ["O", 0.1665, 0.7297, 0.8723], ["B", 0.7796, 0.0982, 0.8353], ["O", 0.4817, 0.064, 0.7718], ["B", 0.8318, 0.6079, 0.6629], ["B", 0.3974, 0.9184, 0.759], ["B", 0.1022, 0.2766, 0.9358], ["O", 0.2104, 0.0053, 0.7814]]}, "definitions": "The barrier for holes is the channel's valence edge less the insulator's, and that for electrons is the insulator's conduction edge less the channel's. By our own rule, the glass's valence edge passes over one filled level for every 20 anions, which in oxides usually puts it 0.2 to 0.7 eV under the highest, and with nitrogen can put it further. Its conduction edge passes over up to as many empty levels that are spread over fewer than ten atoms.", "run_times": ["r²SCAN and HSE06 on the channel's crystal (4 atoms): 11 s on 16 vCPUs (Intel Xeon).", "melt, quench and vibrations of the glass with PET-MAD, 6 runs (125 atoms): 2,327 to 3,425 s each on 4 vCPUs (AMD EPYC).", "r²SCAN relaxation of the glass in the DFT code, 6 runs (125 atoms): 206 to 721 s each on 16 vCPUs (AMD EPYC, Intel Xeon).", "levels of the glass in the DFT code, once with HSE06 and twice with dielectric-dependent PBE0, 6 runs (125 atoms): 221 to 334 s each on 16 vCPUs (AMD EPYC).", "melt and quench of the insulator on the channel with PET-MAD, 10 runs (312 atoms): 1,132 to 2,478 s each on 16 vCPUs (AMD EPYC, Intel Xeon).", "r²SCAN relaxation of the stack in the DFT code, 10 runs (402 atoms): 334 to 1,125 s each on 16 vCPUs (AMD EPYC, Intel Xeon)."]}